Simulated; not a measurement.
{"formula": "PbCrPa2O8", "space_group": "Cmmm", "property": "band gap and magnetic moments under pressure", "method": {"name": "r²SCAN, from cells of slightly less and more volume with the shape and atoms relaxed, at 0 K", "program": "dft", "known_error": "In our tests of r²SCAN on nine mostly stiff crystals without moments, the gap's dE/d ln V was on average 1.0 eV from the measured one and its dE/dP 7 meV per GPa, though a soft crystal's error per GPa can be many times that, and those tests say nothing of a magnet's slopes."}, "notes": ["The slopes leave out spin–orbit coupling, which can change them.", "The remaining notes are on the crystal's structure and ground state.", "Few compounds of Pa have been made, so a missing competing phase is likelier than usual.", "r²SCAN can choose the wrong magnetic order, or give one to a crystal that really has none."], "caution": "Some of these results are doubtful; see the notes after them.", "values": {"gap_slope_with_pressure_meV_per_GPa": -4.1, "gap_slope_with_log_volume_eV": 0.6, "least_direct_gap_slope_with_log_volume_eV": 0.03, "log_moment_slope_with_log_volume": 0.05, "hydrostatic_bulk_modulus_GPa": 145}, "structure": {"cell": {"a": 6.866, "b": 7.015, "c": 7.051}, "sites": [["Pb", "2a", 0, 0, 0], ["Cr", "2d", 0, 0, 0.5], ["Pa", "4l", 0, 0.5, 0.2596], ["O", "4i", 0, 0.3235, 0], ["O", "4j", 0, 0.2973, 0.5], ["O", "8o", 0.1913, 0, 0.2903]], "relaxed_in": "r²SCAN", "starting_structure": "a calculated one from the Alexandria database"}, "ground_state": {"method": "r²SCAN", "program": "dft", "energy_above_hull_meV_per_atom": 185, "band_gap_eV": 0.12, "band_gap_with_spin_orbit_eV": 0.1, "magnetic_order": "antiferromagnetic"}, "notes_on_the_results": {"notes": ["With 1% less and more volume (steps of 0.01 in ln V), and the shape and atoms relaxed, in the same magnetic order, the pressure changes by +1.49 and −1.41 GPa, which is a bulk modulus of 145 GPa. Each 1% of volume changes a by 0.38%, b by 0.55% and c by 0.07%.", "The r²SCAN gap changes by −6 meV when squeezed and by +6 meV when stretched, so dE/d ln V is 0.60 eV and dE/dP is −4.1 meV per GPa.", "The least direct gap changes by 0 meV when squeezed and by 0 meV when stretched, so its dE/d ln V is 0.03 eV and its dE/dP is −0.2 meV per GPa.", "The integral of the spin density's size, which is 0.30 μB per atom, changes by −0.05% when squeezed and by +0.05% when stretched, so d ln m/d ln V is 0.05.", "A slope of under 1 eV in the volume is within the method's error, so even its sign is unsure.", "The remaining notes are on the crystal's structure and ground state.", "The ground state's band edges weren't searched for again with spin–orbit coupling, so its gap with that may be too wide.", "Without a U, the gap in r²SCAN of a compound with moments on an open d shell can be several times too narrow."]}, "run_times": {"this_property": ["r²SCAN relaxation in a fixed cell, 6 runs (48 atoms, 64 k-points, spin-polarised): from 85 s (1 step) to 9.4 min (6 steps) on 16 vCPUs, summing to 31 min.", "r²SCAN single point with band energies, 3 runs (48 atoms, 64 k-points, bands at 74 k-points, spin-polarised): 72 s to 1.8 min each on 16 vCPUs (AMD EPYC), summing to 4.3 min.", "Together these used 9.4 vCPU-hours."]}}